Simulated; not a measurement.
{"formula": "PdCuAuIn", "space_group": "F-43m", "property": "relaxed structure and formation energy", "method": {"name": "r²SCAN", "program": "dft", "known_error": "On alloys and other crystals with few anions or none in our tests, it missed measured formation enthalpies by 0.05 eV per atom and volumes by 1.5% on average. Its competing phases and elements may have used any of our builds. Put on one zero, their energies agreed within 0.13 meV per atom in nine of ten, but about one magnetic run in fifty ended in another state."}, "notes": ["A learned potential took the relaxation's first steps, and DFT finished it. No distortion of lower symmetry was looked for, except any that an order of spins or orbitals brings, so the crystal may be unstable against one.", "The values with spin–orbit coupling rest on a further run, with no atom moved. All the others leave it out.", "The hull is built from a list of measured and predicted phases of these elements, in the same method. Most of those were relaxed by a learned potential and then loosely by DFT, which in a few left the potential's cell as it was.", "In our tests the cohesive energies of 22 transition metals missed by 0.4 eV per atom on average, and a compound carries its elements' errors in proportion.", "The states at the Fermi level are averaged over about 0.1 eV.", "The formation energy is relative to fcc Pd (ferromagnetic in r²SCAN, unlike the real metal; the moments lower that metal by about 10 meV per Pd atom), fcc Cu, fcc Au and tetragonal In.", "Our list of phases has no other structure of this formula, so none was compared."], "structure": {"cell": {"a": 6.359}, "sites": [["Pd", "4a", 0, 0, 0], ["Cu", "4b", 0.5, 0.5, 0.5], ["Au", "4c", 0.25, 0.25, 0.25], ["In", "4d", 0.75, 0.75, 0.75]], "relaxed_in": "r²SCAN", "before_relaxation": {"source": "a calculated one from the Open Quantum Materials Database", "space_group": "F-43m", "cell": {"a": 6.444}, "sites": [["Pd", "4a", 0, 0, 0], ["Cu", "4b", 0.5, 0.5, 0.5], ["Au", "4c", 0.25, 0.25, 0.25], ["In", "4d", 0.75, 0.75, 0.75]]}}, "values": {"formation_energy_eV_per_atom": -0.243, "energy_above_hull_meV_per_atom": 73, "cohesive_energy_eV_per_atom": 3.7, "band_gap_eV": 0.0, "states_at_fermi_level_per_eV_per_atom": 0.31, "unenhanced_sommerfeld_coefficient_mJ_per_K2_per_mol_of_atoms": 0.73, "density_g_per_cm3": 12.44, "volume_Å3_per_atom": 16.07, "magnetic_order": "none", "formation_energy_with_spin_orbit_eV_per_atom": -0.247, "band_gap_with_spin_orbit_eV": 0.0, "states_at_fermi_level_with_spin_orbit_per_eV_per_atom": 0.31, "dimensions_of_bonding": 3, "is_polar": false, "nearest_neighbours_Å": {"Cu–Au": 2.75, "Pd–Au": 2.75, "Pd–In": 2.75}, "neighbours": {"Pd": "4 Au at 2.75 Å, 4 In at 2.75 Å and 6 Cu at 3.18 Å", "Cu": "4 Au at 2.75 Å, 4 In at 2.75 Å and 6 Pd at 3.18 Å", "Au": "4 Cu at 2.75 Å, 4 Pd at 2.75 Å and 6 In at 3.18 Å", "In": "4 Pd at 2.75 Å, 4 Cu at 2.75 Å and 6 Au at 3.18 Å"}, "lowest_mixture_of_other_formulas": [{"formula": "Pd2AuIn", "space_group": "P4/mmm", "share_of_atoms": 0.389, "formation_energy_eV_per_atom": -0.478, "structure_is_from": "OQMD"}, {"formula": "Cu3Au", "space_group": "Pm-3m", "share_of_atoms": 0.333, "formation_energy_eV_per_atom": -0.041, "structure_is_from": "the Materials Project"}, {"formula": "AuIn", "space_group": "Cmcm", "share_of_atoms": 0.139, "formation_energy_eV_per_atom": -0.28, "structure_is_from": "our own calculations"}, {"formula": "Pd2In3", "space_group": "P-3m1", "share_of_atoms": 0.139, "formation_energy_eV_per_atom": -0.556, "structure_is_from": "the Materials Project"}], "energy_above_that_mixture_meV_per_atom": 73}, "notes_on_the_results": {"notes": ["No lower state came from starting with parallel spins."]}, "run_times": {"relaxation_and_ground_state": ["The learned potential PET-MAD, first guess at the structure, which DFT may not use (4 atoms): 11 s on 4 vCPUs (AMD EPYC).", "r²SCAN single point, 4 runs (4 atoms): from 8 s (5×5×5 k-mesh, spin-polarised) to 12 s (8×8×8 k-mesh, spin-polarised, light settings) on 4 vCPUs (Intel Xeon), summing to 39 s.", "r²SCAN relaxation, 2 runs (4 atoms): 12 s (8×8×8 k-mesh, 5 steps) and 32 s (15×15×15 k-mesh, 4 steps) on 4 vCPUs (Intel Xeon).", "r²SCAN single point with band energies (4 atoms, 9×9×9 k-mesh, bands at 132 k-points): 12 s on 4 vCPUs (AMD EPYC).", "r²SCAN single point with density of states (4 atoms, 13×13×13 k-mesh): 21 s on 4 vCPUs (Intel Xeon).", "r²SCAN+SOC single point with density of states (4 atoms, 13×13×13 k-mesh): 17 s on 16 vCPUs (Intel Xeon).", "Together these used 13 vCPU-minutes."]}}